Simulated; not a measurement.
{"title": "A matched pair for the selective deposition of Al₂O₃: AlCl₃, with aniline as the inhibitor, on Cu(111) and on SiOCH", "precursor": "AlCl₃ [aluminium trichloride]", "inhibitor": "aniline", "co-reactant": "H₂O [water]", "series": ["Selective deposition: each precursor, after aniline, on two surfaces. The first is bare Cu(111), and the second is methylated amorphous SiO₂ (a model of SiOCH), with 2.8 Si–CH₃ and 1.4 OH per nm²"], "method": "Plane-wave PAW DFT, on periodic slabs. Learned potentials quenched any glass and proposed the poses and paths, and r²SCAN+rVV10 refined the lowest, so it gives the structures, bond lengths and charges. The other functionals' energies are single points on those structures, with hybrids only where the slab has a gap. A lower pose or path may exist, and only a few sorts of first reaction were searched. On a layer those were up to three sorts at what is left of the surface, and one attack on the inhibitor.", "known_errors": "Such calculations failed our test of whether they predict a measured selectivity. A kinetic rule, which we fixed beforehand, turned their energies into a call of growth on one surface, on the other, or with no selectivity. It was right for 22 of 50 published cases (44%), where always saying “no selectivity” is right for 25. Of the 25 selective cases it got 6 and had 3 backwards, and it called 9 of the other 25 selective. Where all the functionals agreed it was right for 19 of 38. On 24 further cases it got 11, as does that same guess. This tests the slabs, the energies and that rule together, and says nothing of any one energy's accuracy. The simpler comparisons of rates that are given here weren't tested themselves, and neither they nor the methods' agreement should be read as a forecast of whether or where a film grows. Each surface is one small, ideal patch, which is taken to stay as it is. A rate is that of the most reactive site that was found, however scarce, so a face with few such sites can seem as reactive as one with many. Steps, grain boundaries, dirt, later reactions, the precursor's decomposition in the gas and the growth of nuclei are left out, so a ratio of first steps' rates isn't a film's selectivity. This method's transition states missed our check against measurements: r²SCAN+rVV10 put 18 of 19, mostly of small molecules on silicon and metals, lower against the gas than experiments do, and was off by 0.38 eV on average (76% of their mean size, or 3.7 decades in a rate at 250 °C), and rev-vdW-DF2 by 0.30 eV (59%). A second check judged r²SCAN+rVV10's mean errors by pass marks that we fixed beforehand. Its measurements are mostly of small molecules, and its desorptions mostly of weakly bound ones, near 200 K. The 55 free-energy barriers to desorption from metals were 22% off, mostly too high, which passes, but is no better than guessing one value for all (rev-vdW-DF2 was 30% off, mostly too low, and misses). Without Au and Ag r²SCAN+rVV10's error is 32%, which would miss. The 31 on bare oxides and graphite were 18% off, which passes (rev-vdW-DF2 was 29% off, and misses). The 20 prefactors of desorption were 1.5 decades off, mostly too high, which only just passes, but is no better than guessing one value for all. The 16 free-energy barriers to a first reaction on metals were 26% off, mostly too low, which misses (rev-vdW-DF2 was 26% off, mostly too low, and misses). The 14 free-energy barriers to a layer's decomposition on metals were 51% off, mostly too high, which misses, and is no better than guessing one value for all (rev-vdW-DF2 was 50% off, and misses). The worst was four times too high, in a perfect layer that left its fragments no free site, and 3 more layers gave no value. The 10 chances that a precursor reacts at a collision were 4.2 decades off, too high in 8, which misses, and is no better than guessing one value for all (rev-vdW-DF2 was 4.0 decades off, too high in 8, and misses). About half of those references are our estimates from the dose that saturates a face, whereas the calculation is for its best site. The 12 chances that H₂ or CH₄ reacts at a collision with a metal were 1.6 decades off, too high in 12, which passes (rev-vdW-DF2 was 1.0 decades off, too high in 10, and passes). The 43 full layers' densities were 27% off, which misses. On metals the outcome was right for 42 of 43 molecules that react on heating, and 18 of 27 that leave whole, which misses. Another 5 of its slowest cases hadn't ended. No rate was checked for a precursor of Mo, Ru or Hf, on a native oxide, or for any precursor on a layer. The SiOCH slab may not be in its lowest form. ", "definitions": "Energies are electronic ones, in eV, with no zero-point term. A binding energy, a top and a reaction energy count from the surface and the molecule apart, and are negative where they lie lower. A reaction's top is its highest saddle, or what stands in for one, and its products may lie higher still. Its barrier is that top above the whole molecule's bound state, as it's given. No barrier was searched between that state and the gas or a path's start, so the desorption barrier is taken as the binding's size. A reaction's values are those of the site where its path was followed, and its product may lie lower at another. A table of the fastest reaction's rates takes each method's own fastest at each temperature. But on a layer each reaction's way in from the gas was followed too, and gives the top where it's the harder step. A layer's loss counts from the intact layer, with any co-reactant apart. It's that of one of the better-held molecules, so a weaker one may go sooner, and the last ones later. A method that has no value for it is given r²SCAN+rVV10's in the fates. Those and the uptakes are a freshly dosed layer's, before any co-reactant. A star marks what is bound to the surface, and ·H a molecule or ligand that has taken up a hydrogen.", "rates": {"about": "Rates are by transition-state theory, from each named method's energies on r²SCAN+rVV10's structures, with a value for each temperature. The spread is the range of the methods' logarithms. rev-vdW-DF2 and optB88-vdW are close kin, so their agreement shows little. Gases are ideal, with their translation, rigid rotation, symmetry number and spin. Calculated vibrations are r²SCAN+rVV10's harmonic ones, of the whole molecule and of the surface's light atoms that it engages. A small imaginary one counts as real, and any under 50 cm⁻¹ is raised to that. Vibrations from the clean face are r²SCAN+rVV10's harmonic ones for the same sort of state without the inhibitor, so they leave out any entropy that crowding takes. Estimated vibrations come from a rule of ours, which turns a gas's rigid motions into soft vibrations and is fitted to calculated ones, so their prefactors are only typical ones. On 919 calculated states, most of them outside that fit, it misses the free energy's thermal part by 12% on average (about 13-fold in a rate at 280 °C), and by far more with bulky ligands, so it's shifted to match a like calculated state where there is one. Every site is taken to cover 0.2 nm², to match the calculated one, to ignore its neighbours and to trap each molecule that strikes it while it's empty. Desorption follows from that by detailed balance. “At once” marks a constant over kT/h, about 10¹³ s⁻¹, where this theory fails and no spread is given. A reaction's rate is how fast an unreacted site is converted for good, if that were its only reaction. A product can fall back until its by-product leaves, or until a further step uses it up, which is assumed to take a second. Only the time that a site spends unreacted is counted, so a rate can exceed that step's. A layer's group that leaves as a molecule counts as lost only once it's in the gas. An H atom that splits off an arriving molecule on a metal is assumed not to return. The rate includes the wait for a molecule, so it can't exceed the collisions, and methods that all reach that limit may still differ on the barrier. Tunnelling, other conformers and a weakly bound molecule's free gliding are left out, so the spread isn't the whole error. These are single steps on an ideal face, and not rates of growth.", "celsius": [150, 250, 350], "pressures_Pa": {"precursor": 10, "inhibitor": 100, "co-reactant": 100}}, "surfaces": {"Cu(111)": {"is": "bare Cu(111)", "work_function_eV": {"r²SCAN+rVV10": 4.93}}, "SiOCH": {"is": "methylated amorphous SiO₂ (a model of SiOCH), with 2.8 Si–CH₃ and 1.4 OH per nm²", "note": "This is one patch of 1.5 nm² of one glass, whose sites differ from each other and from other patches'. It has strained small rings, and hollows about 5 Å deep. Its methyls are all on top, where a real low-k film also has them inside, and often pores.", "slab's_band_edges_from_the_vacuum_eV": {"r²SCAN+rVV10": {"highest_filled": -7.73, "lowest_empty": -1.43}, "HSE06-D3(BJ)": {"highest_filled": -8.57, "lowest_empty": -1.24}}}}, "precursor_on_the_clean_surfaces": {"Cu(111)": {"cell": "0.88 nm², 64 atoms before the gas, 4×4 k-points and 510 eV", "whole_molecule": {"held_by": "3 bonds between its Al and the face's Cu and 2 bonds between its Cl and the face's Cu", "shortest_distances_Å": {"its Al to the face's Cu": 2.48, "its Cl to the face's Cu": 2.54}, "its_most_stretched_bond": "Al–Cl, by 6%", "bader_charge_of_the_bound_molecule_e": -0.02, "binding_energy_eV": {"r²SCAN+rVV10": -1.62, "rev-vdW-DF2": -1.23, "optB88-vdW": -1.27, "spread": "0.39 eV (24%)"}, "vibrations": "calculated", "desorption": {"log10_prefactor_per_second_at_250_C": 15.9, "log10_rate_constant_per_second": {"r²SCAN+rVV10": [-2.1, 1.3, 3.7], "rev-vdW-DF2": [2.4, 5.0, 6.8], "optB88-vdW": [2.0, 4.7, 6.5], "spread": [4.5, 3.7, 3.1]}}}, "fastest_reaction_by_r²SCAN+rVV10_at_250_C": {"equation": "AlCl₃ → AlCl₂* + Cl*", "doubts": ["Some of these results are doubtful; see the notes after them."], "sort": "scission of its Al–Cl bond", "lengths_at_its_top_Å": {"Al–Cl, parting": 3.51}, "bader_charge_of_the_gas's_atoms_at_its_end_e": -0.06, "reaction_energy_eV": {"r²SCAN+rVV10": -1.57, "rev-vdW-DF2": -1.11, "optB88-vdW": -1.1, "spread": "0.47 eV (30%)"}, "vibrations": "calculated", "log10_prefactor_per_second_at_250_C": 12.5, "notes_on_the_results": {"doubts": ["By r²SCAN+rVV10 at 250 °C its product mostly falls back, so its rate rests on the assumed further step, and would be higher if that is quicker, as when its parts move apart on the metal or one of them desorbs."]}}}, "SiOCH": {"cell": "1.45 nm², 109 atoms before the gas, 1×1 k-points and 540 eV", "whole_molecule": {"held_by": "1 bond between its Al and the face's O", "shortest_distances_Å": {"its Al to the face's O": 1.89}, "bader_charge_of_the_bound_molecule_e": 0.01, "binding_energy_eV": {"r²SCAN+rVV10": -1.45, "rev-vdW-DF2": -1.24, "optB88-vdW": -1.42, "HSE06-D3(BJ)": -1.52, "ωB97M-V": -1.46, "spread": "0.28 eV (19%)"}, "vibrations": "calculated", "desorption": {"log10_prefactor_per_second_at_250_C": 17.0, "log10_rate_constant_per_second": {"r²SCAN+rVV10": [1.1, 4.2, 6.2], "rev-vdW-DF2": [3.6, 6.2, 7.9], "optB88-vdW": [1.4, 4.4, 6.4], "HSE06-D3(BJ)": [0.2, 3.4, 5.6], "ωB97M-V": [1.0, 6.1]}}}, "fastest_reaction_by_r²SCAN+rVV10_at_250_C": {"equation": "O–H* + AlCl₃ → O–AlCl₂* + HCl", "doubts": ["Some of these results are doubtful; see the notes after them."], "sort": "exchange of its Cl with the face's O–H", "lengths_at_its_top_Å": {"O–H, parting": 1.62, "H–Cl, forming": 1.36, "Al–O, forming": 1.73}, "reaction_energy_with_the_by_product_in_the_gas_eV": {"r²SCAN+rVV10": -0.26, "rev-vdW-DF2": -0.23, "optB88-vdW": -0.36, "HSE06-D3(BJ)": -0.33, "ωB97M-V": -0.31, "spread": "0.13 eV (50%)"}, "desorption_barrier_of_the_by_product_eV": {"r²SCAN+rVV10": 0.54, "rev-vdW-DF2": 0.45, "optB88-vdW": 0.49, "HSE06-D3(BJ)": 0.53, "ωB97M-V": 0.45, "spread": "0.09 eV (17%)"}, "vibrations": "calculated", "log10_prefactor_per_second_at_250_C": 12.8, "notes_on_the_results": {"doubts": ["Another proposed path, which might be lower, came to nothing in DFT."]}}}}, "inhibitor_on_the_clean_surfaces": {"Cu(111)": {"cell": "0.88 nm², 64 atoms before the gas, 4×4 k-points and 510 eV", "whole_molecule": {"held_by": "1 bond between its N and the face's Cu", "shortest_distances_Å": {"its N to the face's Cu": 2.21}, "bader_charge_of_the_bound_molecule_e": 0.06, "binding_energy_eV": {"r²SCAN+rVV10": -1.18, "rev-vdW-DF2": -0.86, "optB88-vdW": -0.96, "spread": "0.32 eV (27%)"}, "vibrations": "calculated", "desorption": {"log10_prefactor_per_second_at_250_C": 17.2, "log10_rate_constant_per_second": {"r²SCAN+rVV10": [6.8, 8.4], "rev-vdW-DF2": [8.1, 9.8, 11.0], "optB88-vdW": [6.9, 8.9, 10.2]}}}, "fastest_reaction_by_r²SCAN+rVV10_at_250_C": {"equation": "aniline → NHPh* + H*, by N–H scission", "doubts": ["Some of these results are doubtful; see the notes after them."], "sort": "scission of its N–H bond", "lengths_at_its_top_Å": {"N–H, parting": 1.62}, "bader_charge_of_the_gas's_atoms_at_its_end_e": -0.78, "vibrations": "calculated", "log10_prefactor_per_second_at_250_C": 12.5, "notes_on_the_results": {"doubts": ["By r²SCAN+rVV10 at 250 °C its H could return within a second, so its rate holds only if that H is carried off.", "Its reaction energy is that of a lower form of the product, to which no way was calculated."]}}, "other_reactions": [{"equation": "aniline → C₆H₆N* + H*, by C–H scission"}]}, "SiOCH": {"cell": "1.45 nm², 109 atoms before the gas, 1×1 k-points and 540 eV", "whole_molecule": {"held_by": "1 hydrogen bond between its N and the face's H and 1 hydrogen bond between its H and the face's O", "shortest_distances_Å": {"its N to the face's H": 1.87, "its H to the face's O": 2.24}, "bader_charge_of_the_bound_molecule_e": 0.06, "binding_energy_eV": {"r²SCAN+rVV10": -0.93, "rev-vdW-DF2": -0.91, "optB88-vdW": -1.13, "HSE06-D3(BJ)": -1.05, "ωB97M-V": -0.98, "spread": "0.22 eV (24%)"}, "vibrations": "calculated", "desorption": {"log10_prefactor_per_second_at_250_C": 17.6, "log10_rate_constant_per_second": {"r²SCAN+rVV10": [7.8, 9.7, 10.9], "rev-vdW-DF2": [8.1, 9.9, 11.1], "optB88-vdW": [5.4, 7.8, 9.3], "HSE06-D3(BJ)": [6.3, 8.5, 9.9], "ωB97M-V": [7.2, 9.2, 10.5], "spread": [2.7, 2.1, 1.8]}}}, "fastest_reaction_by_r²SCAN+rVV10_at_250_C": {"equation": "aniline → NHPh* + H*, by N–H scission, opening one of the face's Si–O bonds", "doubts": ["Some of these results are doubtful; see the notes after them."], "sort": "scission of its N–H bond", "lengths_at_its_top_Å": {"N–H, parting": 1.48, "O–Si, parting": 1.95, "H–O, forming": 1.08, "N–Si, forming": 1.84}, "bader_charge_of_the_gas's_atoms_at_its_end_e": -0.11, "vibrations": "calculated", "log10_prefactor_per_second_at_250_C": 12.2, "notes_on_the_results": {"doubts": ["By r²SCAN+rVV10 at 250 °C its product mostly falls back, so its rate rests on the assumed further step, and would be higher if that is quicker."]}}, "other_reactions": [{"equation": "OH* + aniline → NHPh* + H₂O", "r²SCAN+rVV10": {"reaction_energy_with_the_by_product_in_the_gas_eV": 0.24}}]}}, "inhibitor_layers": {"Cu(111)": {"form": "a layer of C₆H₆N from aniline, held by N–Cu bonds (aniline → C₆H₆N* + ½ H₂)", "height_Å": 6.4, "bonds_to_the_face": {"N–Cu": {"for_each_molecule": 2.0, "mean_Å": 2.04}}, "share_of_the_face_hidden_from_above": 1.0, "widest_opening_from_above_Å": 0.1, "widest_opening_with_one_missing_Å": 1.8, "energy_of_adding_the_first_eV": {"r²SCAN+rVV10": -0.46, "rev-vdW-DF2": -0.1, "optB88-vdW": -0.18, "spread": "0.36 eV (78%)"}, "loss_by_H₂O": {"equation": "C₆H₆N* + H₂O → aniline + OH*", "doubts": ["Some of these results are doubtful; see the notes after them."], "reaction_energy_with_the_by_product_in_the_gas_eV": {"r²SCAN+rVV10": 0.24, "rev-vdW-DF2": 0.18, "optB88-vdW": 0.34, "spread": "0.16 eV (67%)"}, "the_same_with_the_product_settled_to_a_lower_form_which_the_rates_do_not_use_eV": {"r²SCAN+rVV10": 0.1, "rev-vdW-DF2": 0.03, "optB88-vdW": 0.17, "spread": "0.14 eV (140%)"}, "vibrations": "calculated", "log10_rate_per_molecule_per_second": {"r²SCAN+rVV10": [0.7, 0.9, 1.0], "rev-vdW-DF2": [-0.9, -0.4, 0.0], "optB88-vdW": [-0.5, 0.0, 0.3], "spread": [1.6, 1.3, 1.0]}, "notes_on_the_results": {"doubts": ["The layer is crowded, in that its weakest molecule gains 0.6 eV less than a lone one in r²SCAN+rVV10. Any one molecule's loss can relieve that, so a fast loss may only thin the layer."]}}, "notes_on_the_results": {"doubts": ["At 200 °C, with the inhibitor at 100 Pa and what it gives off at 0.1 Pa, this layer's free energy is about 1.2 eV a cell above that of the clean face, by r²SCAN+rVV10 and a lone molecule's thermal terms. So it would fill only with more of the inhibitor, or less of that gas."]}}, "SiOCH": {"form": "a layer of C₆H₆N and H from aniline, held by N–Si bonds, in which each molecule has opened one of the face's own bonds (aniline → C₆H₆N* + H*)", "doubts": ["Some of these results are doubtful; see the notes after them."], "height_Å": 5.3, "bonds_to_the_face": {"N–Si": {"for_each_molecule": 1.0, "mean_Å": 1.73}}, "hydrogen_bonds": {"the face's O–H to its N": {"for_each_molecule": 0.2, "mean_Å": 1.81}}, "share_of_the_face_hidden_from_above": 0.88, "widest_opening_from_above_Å": 2.2, "widest_opening_with_one_missing_Å": 3.1, "face's_protons_left_in_the_cell": {"O–H": 8}, "energy_of_adding_the_first_eV": {"r²SCAN+rVV10": -0.95, "rev-vdW-DF2": -0.88, "optB88-vdW": -1.04, "HSE06-D3(BJ)": -1.04, "ωB97M-V": -0.98, "spread": "0.16 eV (17%)"}, "notes_on_the_results": {"doubts": ["By r²SCAN+rVV10 this form wouldn't be taken up in 100 s at 100 Pa and then stay for a second, between 100 and 300 °C, so the layer may not form.", "Its first molecule's energy is -0.95 eV in r²SCAN+rVV10, where the separate calculation of its reactions on the clean face gave -0.54, at another site or in another pose or cell.", "The layer with a hole lies 0.5 eV above the best packing of as many molecules, and one of its face's atoms is 3.3 Å from its place on the clean face. So the hole may be more reactive than a site that was never filled."]}}}, "precursor_on_a_full_layer": {"Cu(111)": {"note": "These take the layer as given, though r²SCAN+rVV10 doesn't show it to stay at 350 °C.", "whole_molecule": {"held_by": "bonding of its Al to an inhibitor's C", "shortest_distances_Å": {"its Al to an inhibitor's C": 2.18}, "height_of_its_Al_above_the_undisturbed_layer's_highest_heavy_atom_Å": 2.1, "bader_charge_of_the_bound_molecule_e": -0.05, "binding_energy_eV": {"r²SCAN+rVV10": -0.83, "rev-vdW-DF2": -0.66, "optB88-vdW": -0.78, "spread": "0.17 eV (20%)"}, "vibrations": "estimated", "desorption": {"log10_prefactor_per_second_at_250_C": 16.4, "log10_rate_constant_per_second": {"r²SCAN+rVV10": [7.3, 9.0, 10.2], "rev-vdW-DF2": [9.2, 10.6, 11.5], "optB88-vdW": [7.8, 9.5, 10.6], "spread": [1.9, 1.6, 1.3]}}}}, "SiOCH": "It wasn't calculated, since this layer isn't shown to stay at any of these temperatures, by any of the methods."}, "precursor_on_a_layer_with_one_molecule_missing": {"Cu(111)": {"note": "These take the layer as given, though r²SCAN+rVV10 doesn't show it to stay at 350 °C.", "doubts": ["Some of these results are doubtful; see the notes after them."], "whole_molecule": {"held_by": "bonding of its Al to an inhibitor's C", "shortest_distances_Å": {"its Al to an inhibitor's C": 2.2}, "height_of_its_Al_above_the_undisturbed_layer's_highest_heavy_atom_Å": 1.6, "bader_charge_of_the_bound_molecule_e": -0.05, "binding_energy_eV": {"r²SCAN+rVV10": -0.98, "rev-vdW-DF2": -0.85, "optB88-vdW": -1.02, "spread": "0.17 eV (17%)"}, "vibrations": "estimated", "desorption": {"log10_prefactor_per_second_at_250_C": 16.4, "log10_rate_constant_per_second": {"r²SCAN+rVV10": [5.5, 7.6, 9.0], "rev-vdW-DF2": [7.0, 8.8, 10.0], "optB88-vdW": [4.9, 7.1, 8.6], "spread": [2.1, 1.7, 1.4]}}}, "fastest_reaction_by_r²SCAN+rVV10_at_250_C": {"equation": "[C₆H₆N]* + AlCl₃ → Cl* + [C₆H₆N]AlCl₂, where the inhibitor's group is in square brackets", "doubts": ["Some of these results are doubtful; see the notes after them."], "sort": "an attack at the N that anchors the inhibitor, with a ligand going to the face's Cu", "lengths_at_its_top_Å": {"Al–Cl, parting": 2.17, "Al–N, forming": 2.97}, "reaction_energy_with_the_by_product_in_the_gas_eV": {"r²SCAN+rVV10": -0.5, "rev-vdW-DF2": -0.55, "optB88-vdW": -0.44, "spread": "0.11 eV (22%)"}, "vibrations": "estimated", "log10_prefactor_per_second_at_250_C": 13.1, "notes_on_the_results": {"doubts": ["Its product is a lower form that another search met, perhaps at another place, and no path to that form was searched.", "In the learned potential its products didn't keep the equation's bonds while they lay together on the surface, so only their energy apart is given."]}}, "notes_on_the_results": {"doubts": ["The whole precursor also has a lower state between the inhibitors. In r²SCAN+rVV10 it lies at -1.21 eV from the gas, and a held structure on that way in at -0.29. The rates don't wait in it, and so may be too high where it's cool."]}}, "SiOCH": "It wasn't calculated, since this layer isn't shown to stay at any of these temperatures, by any of the methods."}, "comparison": {"about": "These are calculated steps on ideal slabs, and no forecast of whether or where a film grows, even where the methods agree. A rule that we built on such steps called 22 of 50 published cases of selective deposition rightly (44%), where always saying “no selectivity” gets 25. What follows comes from the same states as the rates above. The precursor's uptake is how often an empty site gains it for at least a second. Where the bound molecule stays that long, every collision is assumed to count, less any that a calculated saddle before that state turns back. Otherwise it's the collisions times the chance of its likeliest reaction that leaves its central atom there. It has a range where a product can fall back or carry that atom off, or where the whole molecule, if it ignored its neighbours, would fill most sites but leaves within a second, as the further step that uses that state up takes a second or no time. Where r²SCAN+rVV10 has a by-product leave within that second, its calculated exit is the further step, and gives no range. By our own criterion the inhibitor stays where a lone molecule takes the layer's form within 100 s at 100 Pa, and then can't return to the gas within a second. A form that loses an H to a metal, or an acidic one to a bare metallic nitride's N or a metal's adsorbed O (whose hop to the metal is assumed), stays instead unless it's over 0.2 eV uphill in free energy, with that H adsorbed or gone as H₂ at 0.1 Pa, and always where we lack the H's energy. The layer is then taken to be complete, unless heat removes one of its molecules, or takes one over the top of a scission on a metal (other than a β hydrogen's), within a second, which may only thin it, and the precursor then has no rate. Nor has it where a form that wouldn't last crosses such a top, or loses one of two fragments other than H, sooner than it returns to the gas. Otherwise, where no form stays the surface is taken to be clean, though a few molecules may still break there, and where only another form does, whose layer wasn't calculated, the precursor has no rate. A layer is full by our own cut-off on what a further molecule gains, and a missing molecule's site is as it was before the inhibitor came. Further bonds, cross-links and reactions of a molecule's leftover ligands are left out, and only a few sorts of loss were searched. A form that has given off a by-product is assumed not to return, though on a hydroxylated oxide it might, by taking a neighbouring OH's proton.", "the_inhibitor's_fate": {"Cu(111)": {"note": "These leave out its decomposition, which has no calculated rate.", "r²SCAN+rVV10": ["stays but may not fill its layer", "stays only if its by-product can't return", "doesn't stay"], "rev-vdW-DF2": ["doesn't stay", "doesn't stay", "doesn't stay"], "optB88-vdW": ["doesn't stay", "doesn't stay", "doesn't stay"]}, "SiOCH": {"r²SCAN+rVV10": ["doesn't stay by the paths that were found", "doesn't stay by the paths that were found", "doesn't stay"], "rev-vdW-DF2": ["doesn't stay by the paths that were found", "doesn't stay by the paths that were found", "doesn't stay"], "optB88-vdW": ["doesn't stay by the paths that were found", "doesn't stay by the paths that were found", "doesn't stay"], "HSE06-D3(BJ)": ["doesn't stay by the paths that were found", "doesn't stay by the paths that were found", "doesn't stay"], "ωB97M-V": ["doesn't stay by the paths that were found", "doesn't stay by the paths that were found", "doesn't stay"]}}, "log10_of_the_precursor's_uptake_on_Cu(111)_over_that_on_SiOCH": {"without the inhibitor": {"r²SCAN+rVV10": [0.0, "-1.7 to 0.0", "-3.8 to 0.1"], "rev-vdW-DF2": ["-3.7 to 0.0", "-6.0 to 0.0", "-7.4 to 0.2"], "optB88-vdW": ["-3.8 to 0.0", "-6.1 to 0.0", "-7.6 to 0.0"], "spread": [4.4]}}, "at_250_C": {"the inhibitor": "By r²SCAN+rVV10, on Cu(111) the inhibitor stays only if its by-product can't return, and on SiOCH it doesn't stay by the paths that were found. On Cu(111) the layer's form lasts only if the H that it loses is carried off. On Cu(111) H₂O removes a better-held molecule of the layer in about 10^-1 s (C₆H₆N* + H₂O → aniline + OH*, +0.2 eV), which may only thin it, as it's crowded. What that leaves can differ from the calculated gap. On Cu(111) the full layer's free energy is about 1.7 eV a cell above that of the clean face, with its by-product at 0.1 Pa, so it may not fill. On Cu(111) no rate is given for the layer's loss by heat. By rev-vdW-DF2 and optB88-vdW, on Cu(111) it doesn't stay.", "without the inhibitor": "By r²SCAN+rVV10, on Cu(111) the precursor is taken up by reacting (AlCl₃ → AlCl₂* + Cl*), at about 10^3 s⁻¹, or at about 10^4 s⁻¹ if the whole molecule, which fills most sites but leaves within a second, is used up at once. On Cu(111) that uptake is an empty site's, but most sites hold the whole molecule, and so react at about 10^0 s⁻¹. On SiOCH the precursor is taken up by reacting (O–H* + AlCl₃ → O–AlCl₂* + HCl), at about 10^4 s⁻¹. Its calculated uptake is left undecided between the two by all 3 methods. It's over 1 s⁻¹ on both by r²SCAN+rVV10."}}, "run_times": {"about": "Measured hours of all the calculations that this pair draws on, most of which other records share. A card is a GPU.", "programs": ["dft", "dft", "PET-MAD-S 1.6.0", "simple-dftd3 1.7"], "r²SCAN+rVV10": {"core_hours": 897.62}, "rev-vdW-DF2": {"core_hours": 212.97}, "optB88-vdW": {"core_hours": 179.3}, "HSE06-D3(BJ)": {"core_hours": 5.84, "card_hours": 0.08}, "ωB97M-V": {"core_hours": 14.57, "card_hours": 0.16}, "searches, and other runs": {"core_hours": 589.63, "card_hours": 0.21}}}